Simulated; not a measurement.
{"formula": "Ag7Al3", "space_group": "Pmm2", "property": "orbital make-up of the electronic states", "method": {"name": "r²SCAN, with Löwdin's projections of the states", "program": "our DFT code", "known_error": "In our tests on 61 crystals, our DFT code and VASP agreed within 0.05 eV on a centre and 1 point on a share nine times in ten, but another choice of orbitals often changes a share by 10 to 60% of itself, and typically moves a centre by 0.1 eV, or by 0.3 for an early metal's d and 0.7 for a metal's p."}, "notes": ["Our DFT code projects the states on free atoms' orbitals, made orthogonal by Löwdin's method, and our own script averages over energy, so counts and shares are approximate.", "A shell's centre is the mean energy of the middle 80% of its filled states, over all its element's atoms, and its marks are the means around their 10% and 90% points. Its count includes its share of the bonds, so a formally empty shell has one too.", "Energies are from the Fermi level, and states are counted down to −12 eV, or −17 for Al 3p. A shell may have gaps between its marks, so its centre is a mean and needn't be a level. Weight in a distant band can pull a mark far out, and the centre too.", "Densities of states are of both spins, and are converged to about 5%, except beside narrow peaks and in dips. Those at the Fermi level are averaged over about 0.1 eV, so beside a steep edge they take in its tail."], "caution": "Some of these results are doubtful; see the notes after them.", "values": {"filled_shells": {"Ag 4d": {"electrons_per_atom": 9.8, "centre_eV": -5.17, "lower_mark_eV": -6.5, "upper_mark_eV": -3.6}, "Al 3p": {"electrons_per_atom": 2.4, "centre_eV": -4.11, "lower_mark_eV": -8.1, "upper_mark_eV": -0.8}}, "states_at_the_fermi_level_per_eV_per_atom": 0.3, "mean_states_per_eV_per_atom_in_ranges_from_the_fermi_level": {"−1.5 to 0 eV": 0.29, "−0.3 to 0 eV": 0.28, "0 to 0.3 eV": 0.25, "0 to 1.5 eV": 0.28}, "shares_at_the_fermi_level_percent": {"Al 3p": 32, "Ag 4d": 12, "the rest": 56}, "states_at_the_fermi_level_per_eV_per_atom_of_its_element": {"Ag 4d": 0.052, "Al 3p": 0.32}}, "structure": {"cell": {"a": 2.94, "b": 4.007, "c": 14.24}, "sites": [["Ag", "1a", 0, 0, 0], ["Ag", "1a", 0, 0, 0.1993], ["Ag", "1a", 0, 0, 0.4077], ["Ag", "1a", 0, 0, 0.6132], ["Ag", "1d", 0.5, 0.5, 0.3053], ["Ag", "1d", 0.5, 0.5, 0.511], ["Ag", "1d", 0.5, 0.5, 0.7198], ["Al", "1a", 0, 0, 0.8071], ["Al", "1d", 0.5, 0.5, 0.1091], ["Al", "1d", 0.5, 0.5, 0.9097]], "relaxed_in": "r²SCAN", "starting_structure": "a calculated one from the Alexandria database"}, "ground_state": {"method": "r²SCAN", "program": "our DFT code", "energy_above_hull_meV_per_atom": 53, "magnetic_order": "none"}, "notes_on_the_results": {"notes": ["Within 1.5 eV of the Fermi level the density of states, per eV and atom and averaged over about 0.1 eV, is highest (0.32) at −1.35 eV. Within 1.5 eV of the Fermi level it is lowest (0.24) at +0.25 eV.", "The rest of the states lies in shells that aren't named, such as most elements' outer s, or in no orbital, as between the atoms. At the Fermi level it is so large that the named shells are a poor description. Most metals' empty p shells aren't projected on, so their neighbours' counts and shares take in part of that weight.", "The remaining notes are on the crystal's structure and ground state.", "Another structure of this formula, one from Alexandria in space group C2/m, lies 24 meV per atom below the crystal."]}, "run_times": {"this_property": ["Our DFT code, r²SCAN single point with density of states (10 atoms, 324 k-points, 1,760-point k-mesh for the density of states): 50 s on 16 vCPUs (Intel Xeon)."]}}